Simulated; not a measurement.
{"material": "ErH₂ on CdZnTe₂(110)", "family": "metallic compounds on III–V and II–VI semiconductors", "design": {"semiconductor": "CdZnTe2", "face": "(110)", "contact": "ErH2"}, "name": "ErH₂ on CdZnTe₂(110)", "semiconductor": "CdZnTe2", "semiconductor_face": "(110)", "contact": "ErH2", "contact_structure": "relaxed from COD 9009012", "contact_space_group": "Fm-3m", "spin": "none, so any magnetic order is left out", "terminating_element": null, "segregated_element": null, "method": "Periodic cells of alternating semiconductor and contact, each with two interfaces and its own orientation of the contact, which takes the strain. The learned potential PET-MAD chose each cell's endings and arrangement. Our DFT code then relaxed all but the semiconductor's middle in r²SCAN (PAW, 480 eV). A barrier joins r²SCAN's Fermi level to the bulk's HSE06 band edges through the electrostatic potential in that middle, with spin–orbit coupling in the valence edge. It and the interface energy are means of the cell's two interfaces. The interface energy is against the bulk semiconductor and the strained contact, whose strain energy is the learned potential's, at the chemical potentials given, which are in the middle of any range that is left free, and against the pure element for any added atoms. That with no reservoir has each cell at the potentials that favour it least, of those that the two crystals allow with the difference between the two mixed elements held as given. A relaxation has settled once its forces are under 0.12 eV/Å and the next step promises under 0.03 eV, or once they are under 0.35 eV/Å and two steps have gained under 0.03 eV.", "check_against_measurements": {"summary": "This method failed its comparison with measurements on such contacts. Against 47 published barriers of cleanly laid contacts on III–V crystals, nearly all pure metals and two on an antimony-covered face, it was 0.30 eV off (root mean square), and 0.19 eV too low on average. The difference between two contacts on one crystal was 0.22 eV off, which is worse than the 0.17 eV of predicting none, though the difference between two semiconductors under one metal did beat that. These compounds, the ordered alloys and interface energies are unchecked. So these values are this method's, and aren't known to be a real contact's.", "properties": {}}, "known_limit": "Where our DFT code holds a lanthanide's 4f shell in the core, it uses pslibrary's PAW files with an added f projector. That projector was set by agreement with VASP, so a repeat in VASP isn't wholly independent.", "notes": ["the 4f electrons of Er are held in the core, as for a trivalent atom", "every interface is clean and at 0 K; the search lets the outer 3 to 4 Å of each crystal mix, which for a reactive metal can take up most or all of the contact, as that may be only 11 Å thick", "the search is short and can miss the lowest arrangement, and the barriers have no image lowering or band bending", "the k-mesh is shifted to leave out the zone's centre, so states at a band's very edge aren't sampled; a negative barrier means that the Fermi level lies in the band, and its size is rough", "VASP supplied the band edges' small steps from the k-mesh to the true extrema, and the spin–orbit shift", "the learned potential was given Y in place of Er", "the two mixed elements' chemical potentials differ as the energies of formation of CdTe and ZnTe do, or as nearly as the contact allows", "CdZnTe₂ is an ordered crystal, which stands for the alloy with equal parts", "a parent compound's calculated gap is 0.2 to 0.4 eV too narrow, so this crystal's is probably narrower than the real alloy's", "the comparison with measurements above has no II–VI crystal; in a separate one, electron barriers on ZnS, ZnTe and CdTe were nearly 0.4 eV too low"], "caution": "Some of these results are doubtful; see the notes after them.", "electron_barrier_eV": 0.25, "hole_barrier_eV": 1.23, "hse06_band_gap_eV": 1.48, "interface_energy_J_per_m2": 0.02, "interface_energy_with_no_reservoir_J_per_m2": 0.58, "values_are": "means over the cells", "cells_without_a_result": 0, "barrier_standard_error_eV": 0.15, "barrier_standard_error_is": "from the difference between a cell's two interfaces", "chemical_potentials_against_the_elements_eV": {"Cd": -0.56, "Zn": -0.56, "Te": -0.56, "Er": -1.21, "H": -0.61}, "cells": [{"contact_face": "(110)", "contact_strains_percent": [2.1, 1.1], "area_angstrom2": 57.0, "formula": "H38Cd10Er20Te25Zn10", "electron_barrier_eV": 0.25, "hole_barrier_eV": 1.23, "interface_energy_J_per_m2": 0.02, "rough_electron_barriers_at_the_semiconductors_upper_and_lower_faces_from_the_field_in_its_middle_eV": [0.4, 0.1], "k_mesh": [4, 4, 1], "largest_force_eV_per_angstrom": 0.109, "relaxation_settled": true, "thickest_mixed_layer_angstrom": 1.8, "contact_atoms": 58, "contact_atoms_over_3.6_angstrom_from_the_semiconductors": 29, "structure_from_the_learned_potential": {"lattice_angstrom": [[0.0, 6.376, 0.0], [-8.936, 0.0, 0.0], [-2.538, -1.988, 37.801]], "species": ["H", "H", "H", "H", "Er", "Er", "H", "H", "Er", "H", "Te", "H", "H", "Er", "Te", "Er", "Te", "Te", "Cd", "Cd", "Te", "Zn", "Te", "Zn", "Te", "Te", "Cd", "Te", "Cd", "Zn", "Te", "Zn", "Te", "Te", "Cd", "Te", "Cd", "Zn", "Te", "Zn", "Te", "Te", "Cd", "Te", "Cd", "Zn", "Te", "Zn", "Te", "Te", "Cd", "Te", "Cd", "Zn", "Zn", "Te", "Te", "Te", "Te", "Er", "Er", "Er", "H", "H", "H", "H", "H", "H", "H", "H", "H", "Er", "Er", "Er", "H", "H", "Er", "Er", "Er", "H", "H", "H", "H", "H", "H", "Er", "Er", "Er", "H", "H", "H", "H", "H", "H", "Er", "Er", "Er", "H", "H", "H", "H", "H", "H"], "cartesian_positions_angstrom": [[-8.888, 0.297, -16.651], [-5.974, 2.599, -16.196], [-2.643, 0.948, -15.72], [-2.004, 3.313, -15.572], [-1.33, 5.395, -15.522], [-7.273, 1.109, -15.356], [-3.578, 5.166, -15.277], [-5.011, 0.788, -15.095], [-4.1, 2.971, -15.144], [-0.316, 0.74, -14.48], [-7.556, 4.527, -14.272], [-4.556, 4.016, -13.434], [-2.003, 5.431, -13.434], [-4.275, 6.003, -13.177], [-2.497, 2.019, -12.479], [-0.314, 0.033, -12.399], [-6.607, 1.464, -12.324], [-4.472, 5.075, -10.154], [-6.591, 3.251, -10.071], [-2.402, 3.231, -9.91], [-0.023, 4.795, -9.89], [-4.492, 0.002, -7.805], [-6.691, 1.495, -7.856], [-8.907, 0.023, -7.761], [-2.244, 1.429, -7.807], [-4.468, 4.912, -5.585], [-6.702, 3.188, -5.585], [-8.936, 4.912, -5.585], [-2.234, 3.188, -5.585], [-4.468, 0.0, -3.351], [-6.702, 1.464, -3.351], [-8.936, 0.0, -3.351], [-2.234, 1.464, -3.351], [-4.468, 4.912, -1.117], [-6.702, 3.188, -1.117], [-8.936, 4.912, -1.117], [-2.234, 3.188, -1.117], [-4.468, 0.0, 1.117], [-6.702, 1.464, 1.117], [-8.936, 0.0, 1.117], [-2.234, 1.464, 1.117], [-4.468, 4.912, 3.351], [-6.702, 3.188, 3.351], [-8.936, 4.912, 3.351], [-2.234, 3.188, 3.351], [-4.468, 0.0, 5.585], [-6.702, 1.464, 5.585], [-8.936, 0.0, 5.585], [-2.234, 1.464, 5.585], [-4.495, 4.856, 7.729], [-6.674, 3.045, 7.915], [-8.902, 4.804, 7.74], [-2.25, 3.142, 7.881], [-8.871, 0.014, 9.787], [-4.554, -0.052, 9.876], [-2.202, 1.378, 10.18], [-6.719, 1.492, 10.293], [-4.096, 4.291, 11.573], [-0.225, 4.853, 11.992], [-0.778, 2.0, 12.987], [-3.921, 0.45, 13.061], [-6.577, 4.134, 13.172], [-2.863, 2.259, 13.346], [-5.969, 6.248, 13.406], [-7.689, 2.33, 13.502], [-5.302, 2.223, 13.531], [-1.876, 0.332, 13.614], [-1.456, 3.227, 14.872], [-3.122, 5.41, 14.94], [-0.06, 1.094, 14.942], [-7.505, 5.318, 14.987], [-3.772, 3.287, 14.962], [-0.843, 5.393, 14.978], [-6.724, 1.128, 15.004], [-4.458, 1.12, 15.102], [-6.017, 3.326, 15.15], [-6.773, 4.352, 16.909], [-3.771, 0.065, 16.875], [-0.793, 2.21, 16.843], [-7.506, 2.217, 16.855], [-4.519, 4.336, 16.846], [-1.535, 0.092, 16.817], [-0.082, 4.342, 16.844], [-6.017, 0.083, 16.888], [-3.024, 2.215, 16.79], [-6.756, 1.176, 18.716], [-3.772, 3.241, 18.636], [-0.8, 5.392, 18.676], [-7.506, 5.409, 18.781], [-4.508, 1.132, 18.736], [-1.518, 3.266, 18.717], [-0.052, 1.13, 18.725], [-6.024, 3.287, 18.74], [-3.031, 5.389, 18.716], [-6.734, 4.358, 20.66], [-3.818, 0.065, 20.584], [-0.742, 2.197, 20.541], [-7.441, 2.274, 20.614], [-4.576, 4.276, 20.363], [-1.575, 0.174, 20.564], [-0.06, 4.41, 20.645], [-6.087, 0.157, 20.542], [-3.022, 2.227, 20.532]]}, "structure_relaxed_in_r2scan": {"lattice_angstrom": [[0.0, 6.376, 0.0], [-8.936, 0.0, 0.0], [-2.576, -1.968, 37.543]], "species": ["H", "H", "H", "H", "Er", "Er", "H", "H", "Er", "H", "Te", "H", "H", "Er", "Te", "Er", "Te", "Te", "Cd", "Cd", "Te", "Zn", "Te", "Zn", "Te", "Te", "Cd", "Te", "Cd", "Zn", "Te", "Zn", "Te", "Te", "Cd", "Te", "Cd", "Zn", "Te", "Zn", "Te", "Te", "Cd", "Te", "Cd", "Zn", "Te", "Zn", "Te", "Te", "Cd", "Te", "Cd", "Zn", "Zn", "Te", "Te", "Te", "Te", "Er", "Er", "Er", "H", "H", "H", "H", "H", "H", "H", "H", "H", "Er", "Er", "Er", "H", "H", "Er", "Er", "Er", "H", "H", "H", "H", "H", "H", "Er", "Er", "Er", "H", "H", "H", "H", "H", "H", "Er", "Er", "Er", "H", "H", "H", "H", "H", "H"], "cartesian_positions_angstrom": [[-8.849, 0.244, -16.568], [-5.99, 2.63, -15.999], [-2.658, 0.947, -15.582], [-1.906, 3.288, -15.473], [-1.342, 5.368, -15.49], [-7.247, 1.078, -15.308], [-3.549, 5.159, -15.264], [-4.996, 0.762, -15.082], [-4.01, 2.967, -15.184], [-0.321, 0.787, -14.482], [-7.61, 4.536, -14.218], [-4.536, 4.028, -13.494], [-2.01, 5.446, -13.436], [-4.261, 6.008, -13.243], [-2.496, 1.984, -12.482], [-0.312, 0.036, -12.427], [-6.603, 1.41, -12.312], [-4.476, 5.073, -10.185], [-6.599, 3.253, -10.118], [-2.418, 3.218, -9.948], [-0.04, 4.801, -9.912], [-4.504, -0.004, -7.834], [-6.7, 1.505, -7.866], [-8.915, 0.022, -7.786], [-2.253, 1.436, -7.81], [-4.468, 4.912, -5.585], [-6.702, 3.188, -5.585], [-8.936, 4.912, -5.585], [-2.234, 3.188, -5.585], [-4.468, 0.0, -3.351], [-6.702, 1.464, -3.351], [-8.936, 0.0, -3.351], [-2.234, 1.464, -3.351], [-4.468, 4.912, -1.117], [-6.702, 3.188, -1.117], [-8.936, 4.912, -1.117], [-2.234, 3.188, -1.117], [-4.468, 0.0, 1.117], [-6.702, 1.464, 1.117], [-8.936, 0.0, 1.117], [-2.234, 1.464, 1.117], [-4.468, 4.912, 3.351], [-6.702, 3.188, 3.351], [-8.936, 4.912, 3.351], [-2.234, 3.188, 3.351], [-4.468, 0.0, 5.585], [-6.702, 1.464, 5.585], [-8.936, 0.0, 5.585], [-2.234, 1.464, 5.585], [-4.47, 4.865, 7.752], [-6.661, 3.054, 7.952], [-8.895, 4.815, 7.744], [-2.232, 3.134, 7.937], [-8.85, 0.008, 9.839], [-4.54, -0.052, 9.946], [-2.166, 1.39, 10.249], [-6.693, 1.5, 10.305], [-4.094, 4.328, 11.688], [-0.147, 4.808, 12.038], [-0.804, 2.054, 13.076], [-3.925, 0.434, 13.218], [-6.549, 4.152, 13.292], [-2.881, 2.237, 13.449], [-6.014, 6.291, 13.426], [-7.67, 2.319, 13.527], [-5.277, 2.225, 13.586], [-1.832, 0.309, 13.564], [-1.458, 3.268, 14.898], [-3.123, 5.433, 14.926], [-0.066, 1.111, 14.952], [-7.511, 5.33, 14.989], [-3.798, 3.285, 15.031], [-0.845, 5.427, 15.018], [-6.715, 1.141, 15.054], [-4.484, 1.143, 15.175], [-6.034, 3.304, 15.192], [-6.796, 4.355, 16.872], [-3.783, 0.052, 16.846], [-0.797, 2.228, 16.854], [-7.524, 2.244, 16.804], [-4.561, 4.352, 16.833], [-1.556, 0.112, 16.776], [-0.07, 4.334, 16.789], [-6.002, 0.064, 16.872], [-3.029, 2.179, 16.766], [-6.762, 1.188, 18.616], [-3.799, 3.24, 18.544], [-0.813, 5.397, 18.547], [-7.536, 5.449, 18.695], [-4.544, 1.135, 18.629], [-1.562, 3.29, 18.635], [-0.042, 1.109, 18.651], [-6.013, 3.289, 18.638], [-3.042, 5.373, 18.645], [-6.731, 4.317, 20.45], [-3.851, 0.097, 20.394], [-0.753, 2.178, 20.369], [-7.472, 2.251, 20.534], [-4.594, 4.324, 20.221], [-1.606, 0.186, 20.471], [-0.071, 4.391, 20.508], [-6.078, 0.1, 20.344], [-3.016, 2.227, 20.409]]}}], "notes_on_the_results": {"notes": ["in cell 1 the two interfaces together are rich in the semiconductor's anions, as the search could choose among a face's endings and add atoms; a real contact with fewer to draw on could have another barrier", "at electron barriers under 0.16 eV the Fermi level is inside r²SCAN's own conduction band, whose electrons may hold the barrier up", "in its cell the two crystals have mixed, so the interface isn't abrupt: the barrier there is that of the mixed layer found, and not of the contact's own crystal and face, and the interface energy includes the heat of that reaction, as far as this thin cell and short search let it go", "the search could add or remove atoms at the chemical potentials given, as if from a reservoir, and the interface energy includes what that gained; had the two crystals been their only source, with pure elements left over or the alloy's proportions shifted, the same cells would give 0.58 J/m², or less if those elements reacted in turn"]}, "run_times": ["structure search with the learned potential PET-MAD (103 atoms): 994 s on 16 vCPUs (AMD EPYC).", "r²SCAN relaxation in our DFT code (103 atoms): 165 s on 16 vCPUs (Intel Xeon).", "r²SCAN single point in our DFT code (103 atoms): 256 s on 16 vCPUs (AMD EPYC)."]}